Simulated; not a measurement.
{"formula": "Bi7Ru3O18", "space_group": "Cm", "property": "refractive index and optical absorption", "method": {"name": "r²SCAN by independent particles, moved to HSE06's gap, without excitons, local fields, phonons or spin–orbit coupling", "program": "dft", "known_error": "We have no test on magnets, and in our tests on 54 other crystals with direct gaps over 1.2 eV, it missed the refractive index measured below the gap by 3% on average."}, "notes": ["Spin–orbit coupling, which is left out, may change the gap and this spectrum.", "The onsets share the error of HSE06's gap. In our one test on a magnet of a 4d or 5d metal HSE06's gap was about 2 eV wider than the measured one, and in 44 magnetic insulators of 3d metals it missed by 0.7 eV on average.", "Coordinates of k are in the reciprocal axes of the conventional cell.", "The remaining notes are on the crystal's structure and ground state.", "The magnetic orders were compared without spin–orbit coupling, which is strong on Ru, and can change which is lowest.", "r²SCAN can choose the wrong magnetic order, or give one to a crystal that really has none."], "caution": "Some of these results are doubtful; see the notes after them.", "values": {"refractive_index_at_long_wavelengths": 2.96, "electronic_permittivity": 8.75, "refractive_index_at_589_nm": 3.68, "refractive_index_at_589_nm_by_polarisation": {"at 18° from a": 3.37, "at 13° from c": 3.65, "along b": 4.02}, "birefringence_at_long_wavelengths": 0.172, "birefringence_at_589_nm": 0.65, "abbe_number": null, "onset_of_direct_absorption_at_1_per_μm_eV": 1.57, "onset_above_band_gap_eV": 0.32, "onset_of_direct_absorption_at_10_per_μm_eV": 1.88, "direct_absorption_at_589_nm_per_μm": 23, "efficiency_of_an_ideal_solar_cell_0.5_μm_thick_by_direct_absorption_percent": 23.4}, "structure": {"cell": {"a": 31.946, "b": 7.48, "c": 6.544, "beta": 95.2}, "sites": [["Bi", "2a", 0, 0, 0], ["Bi", "2a", 0.0891, 0, 0.6697], ["Bi", "2a", 0.1921, 0, 0.381], ["Bi", "2a", 0.2932, 0, 0.0451], ["Bi", "2a", 0.391, 0, 0.3603], ["Bi", "2a", 0.4784, 0, 0.9905], ["Bi", "2a", 0.5875, 0, 0.7567], ["Bi", "2a", 0.6753, 0, 0.3707], ["Bi", "2a", 0.7875, 0, 0.1315], ["Bi", "2a", 0.8959, 0, 0.264], ["Bi", "4b", 0.1996, 0.2497, 0.8543], ["Bi", "4b", 0.4925, 0.2448, 0.4945], ["Ru", "4b", 0.0842, 0.2508, 0.22], ["Ru", "4b", 0.2844, 0.2494, 0.582], ["Ru", "4b", 0.396, 0.2548, 0.7905], ["O", "2a", 0.0214, 0, 0.6609], ["O", "2a", 0.0702, 0, 0.281], ["O", "2a", 0.1721, 0, 0.6875], ["O", "2a", 0.2274, 0, 0.0305], ["O", "2a", 0.2684, 0, 0.6261], ["O", "2a", 0.4114, 0, 0.7271], ["O", "2a", 0.4557, 0, 0.3364], ["O", "2a", 0.5147, 0, 0.7128], ["O", "2a", 0.5965, 0, 0.1821], ["O", "2a", 0.6571, 0, 0.6886], ["O", "2a", 0.7229, 0, 0.1174], ["O", "2a", 0.7927, 0, 0.5278], ["O", "2a", 0.8859, 0, 0.8356], ["O", "2a", 0.961, 0, 0.267], ["O", "4b", 0.0222, 0.2892, 0.1695], ["O", "4b", 0.0729, 0.2876, 0.5144], ["O", "4b", 0.0875, 0.2085, 0.9364], ["O", "4b", 0.1438, 0.2122, 0.2936], ["O", "4b", 0.2215, 0.2857, 0.536], ["O", "4b", 0.2707, 0.2859, 0.8743], ["O", "4b", 0.2906, 0.211, 0.295], ["O", "4b", 0.3397, 0.2063, 0.6845], ["O", "4b", 0.3898, 0.2065, 0.0686], ["O", "4b", 0.409, 0.2863, 0.494], ["O", "4b", 0.4566, 0.2888, 0.8476]], "relaxed_in": "r²SCAN", "starting_structure": "a guess, made by putting other elements into another crystal's structure, and relaxing or resizing it with learned potentials"}, "ground_state": {"method": "r²SCAN", "program": "dft", "energy_above_hull_meV_per_atom": 0, "magnetic_order": "antiferromagnetic"}, "notes_on_the_results": {"notes": ["Every transition is moved up by 0.85 eV, which makes the least direct gap 1.49 eV, as in HSE06. The band gap in HSE06 is 1.26 eV, and without phonons nothing is absorbed between the two.", "The transition across r²SCAN's least direct gap, at the zone-boundary point k = (0.5, 0.5, 0), is forbidden or nearly so: its Kane energy 2|p|²/m is under 0.01 eV. The first transition at that point whose mean Kane energy is 1 eV or more lies 2.13 eV higher.", "Some polarisation reaches 1 per μm at 1.56 eV, and at 1.72 eV all of them do, a spread of 0.17 eV. The first polarisation lies along b and the last at 21° from c, 90° apart.", "Up to 8 eV, the mean ε₂, smoothed by 0.1 eV, has peaks of 9.8 at 2.3 eV and 7.9 at 5.9 eV.", "Light of 589 nm lies above the direct gap, so the index there is the real part of a complex one, which we haven't tested and which can change fast with the wavelength. The mean index doesn't rise from 656 nm to 486, where it is 3.93 and 2.49, so it has no Abbe number.", "Sunlight (AM1.5G) offers 37.2 mA/cm² above the band gap of 1.26 eV, of which a film 500 nm thick on a mirror, with no reflection at its front, absorbs 26.7 by direct transitions. With only the radiative loss of a perfect absorber with that gap, a film's efficiency would be 23.4%. That is as uncertain as the absorption near the edge.", "The shift exceeds the gap that it corrects, so the strength of the absorption near the edge is uncertain. Where that absorption is strong, the index is uncertain too, even at long wavelengths. In a magnet one shift for all transitions is crude, and those within an ion's own shell, which colour many such crystals, are missing. With Bi, spin–orbit coupling could lower the edge by anything from almost nothing to about 1.2 eV, and no value from this spectrum is corrected for that. If p, d or f levels of Bi form a band edge, spin–orbit coupling mixes them, which can brighten a weak or forbidden transition, though not one that parity forbids, and can shrink the spread between polarisations.", "HSE06 can hold up moments and open a false gap in a compound of a 4d or 5d metal that is really a metal, as many ruthenates and molybdates are.", "The remaining notes are on the crystal's structure and ground state.", "The ground state's band edges weren't searched for again with spin–orbit coupling, so its gap with that may be too wide.", "Without a U, the gap in r²SCAN of a compound with moments on an open d shell can be several times too narrow."]}, "run_times": {"this_property": ["HSE06 single point with band energies (56 atoms, 9 k-points, bands at 5 k-points, spin-polarised): 3.0 min on 32 vCPUs (AMD EPYC).", "r²SCAN single point with independent-particle optics (56 atoms, 60 k-points, 457 bands, k·p interpolation between the k-points, spin-polarised): 14 min on 16 vCPUs (AMD EPYC).", "r²SCAN single point with independent-particle optics (56 atoms, 60 k-points, 1 k-point for the optics, 101 empty bands, spin-polarised): 12 min on 16 vCPUs (AMD EPYC).", "Together these used 8.5 vCPU-hours."]}}